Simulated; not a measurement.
{"formula": "K2PmPuO6", "space_group": "Fm-3m", "property": "effective masses", "method": {"name": "r²SCAN without spin–orbit coupling or phonons, as the bare bands' conductivity masses, averaged over each edge's carriers at 300 K", "program": "Our DFT code and BoltzTraP2 26.3.1"}, "notes": ["The distance to the next band is the least at one k-point, among the states within 0.1 eV of the edge.", "The masses are averaged over magnetic domains.", "Real 4f levels, which are left out, can lie within the gap, and then take the place of a band edge.", "The moments are held in their order, which a real crystal may have lost at 300 K. Another order, even of nearly the same energy, can halve or double a heavy mass.", "In reality an actinide's 5f bands are much changed by spin–orbit coupling and by correlation, which are left out, so the figures for any edge that is made of them are only a rough guide.", "The remaining notes are on the crystal's structure and ground state.", "Pm is calculated as trivalent, with its 4f electrons held in the core, so their moment and levels are left out. Its PAW file is pslibrary's, regenerated with an added f projector that was set by agreement with VASP.", "A partly filled 5f shell has several states in r²SCAN, and a calculation can end in one that is up to 0.1 eV per atom above the lowest, with another gap and another ranking of the magnetic orders.", "r²SCAN puts the filled 5f levels of plutonium too high and the empty ones too low, so the real gap may be much wider than r²SCAN's, as it was by 1.5 to 2 eV in our tests of three dioxides.", "With spin–orbit coupling a gap in r²SCAN is usually too narrow, so it needn't be nearer the real one than the gap without.", "The ground state's values with spin–orbit coupling are our DFT code's without it, plus the changes that VASP finds in r²SCAN, since our DFT code can't add it with our PAW files that hold 4f electrons in the core.", "r²SCAN can choose the wrong magnetic order, or give one to a crystal that really has none."], "caution": "Some of these results are doubtful; see the notes after them.", "values": {"electron_mass_mₑ": 10, "electron_density_of_states_mass_mₑ": 19, "effective_density_of_conduction_states_at_300_K_per_cm3": 2e+21, "distance_to_the_next_conduction_band_of_its_spin_eV": 0.0, "hole_mass_mₑ": 4.0, "hole_density_of_states_mass_mₑ": 24, "effective_density_of_valence_states_at_300_K_per_cm3": 2.9e+21, "distance_to_the_next_valence_band_of_its_spin_eV": 0.0}, "structure": {"cell": {"a": 8.637}, "sites": [["K", "8c", 0.25, 0.25, 0.25], ["Pm", "4a", 0, 0, 0], ["Pu", "4b", 0.5, 0.5, 0.5], ["O", "24e", 0.2684, 0, 0]], "relaxed_in": "r²SCAN", "starting_structure": "a calculated one from the Alexandria database"}, "ground_state": {"method": "r²SCAN", "program": "our DFT code", "energy_above_hull_meV_per_atom": 0, "magnetic_order_without_4f_moments": "antiferromagnetic"}, "notes_on_the_results": {"notes": ["Two bands of one spin meet at the conduction bottom, to within 5 meV.", "The magnetic cell is twice as large as the crystal's primitive cell. That folds the bands, so the next band can be the same one, brought from another wavevector.", "The remaining notes are on the crystal's structure and ground state.", "The ground state's moments on plutonium are the spins alone, without the orbital moments that spin–orbit coupling brings. The real moments on plutonium, and their order, may be quite different, or they may vanish.", "The ground state's band edges weren't searched for again with spin–orbit coupling, so its gap with that may be too wide."], "on_the_method": {"known_error": "We have no test on magnets or on bands as narrow as its electrons' and holes', whose masses depend strongly on the functional, and whose real carriers often hop as small polarons."}}, "run_times": {"this_property": ["Our DFT code, r²SCAN single point with band energies, 7 runs (20 atoms, 108 k-points, spin-polarised): from 19 s (bands at 1 k-point) to 96 s (bands at 320 k-points) on 16 vCPUs, summing to 5.4 min.", "BoltzTraP2, band interpolation and Boltzmann transport (20 atoms, 38 bands, 439 irreducible k-points): 33 s on 4 vCPUs (Intel Xeon).", "Together these used 89 vCPU-minutes."]}}